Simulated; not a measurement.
{"formula": "La2CuO4", "space_group": "Cmce", "property": "magnetic ground state among collinear orders", "method": {"name": "r²SCAN+U (U = 3 eV on Cu)", "program": "dft", "known_error": "It can choose the wrong order, or give one to a crystal that really has none, and on three antiferromagnets of divalent Cu in our tests, r²SCAN with a U made the strongest coupling 1.3 to 1.9 times the measured one. Its competing phases and elements may have used any of our builds. Put on one zero, their energies agreed within 0.13 meV per atom in nine of ten, but about one magnetic run in fifty ended in another state."}, "notes": ["The moments are spins alone, and a site's is that within a sphere whose radius is about 0.4 of its atom's shortest bond.", "A real form can lie above another if it is made at high pressure or temperature. DFT can also misrank two forms, as r²SCAN puts rutile above anatase, and hcp Co above bcc.", "In our tests on ten oxides and oxychlorides of divalent Cu, the gap in r²SCAN with a U missed measured ones by 0.4 eV on average, and was from 1.0 too narrow to 0.4 too wide."], "caution": "Some of these results are doubtful; see the notes after them.", "structure": {"cell": {"a": 5.342, "b": 13.097, "c": 5.477}, "sites": [["La", "8f", 0, 0.1389, 0.4884], ["Cu", "4a", 0, 0, 0], ["O", "8e", 0.25, 0.4893, 0.25], ["O", "8f", 0, 0.1854, 0.0543]], "relaxed_in": "r²SCAN+U (U = 3 eV on Cu)", "starting_structure": "a calculated one from the Materials Project"}, "values": {"magnetic_order": "antiferromagnetic", "kind_of_order_is_decided_in_this_method": true, "net_moment_μB_per_formula_unit": 0.0, "site_moments_μB": {"Cu": [0.6, -0.6]}, "list_of_orders": [{"order": "spins opposed in all of the Cu–Cu pairs at 3.84 Å, all at 7.06 Å and none at 7.09 Å", "energy_meV_per_magnetic_atom": -175}, {"order": "the ground state's order (spins opposed in all of the Cu–Cu pairs at 3.84 Å, 2/3 at 7.06 Å and 1/3 at 7.09 Å)", "energy_meV_per_magnetic_atom": -175}, {"order": "spins opposed in all of the Cu–Cu pairs at 3.84 Å, none at 7.06 Å and all at 7.09 Å", "energy_meV_per_magnetic_atom": -175}, {"order": "spins opposed in 2/3 of the Cu–Cu pairs at 3.84 Å, 2/3 at 7.06 Å and 1/3 at 7.09 Å", "energy_meV_per_magnetic_atom": -117}, {"order": "parallel spins", "energy_meV_per_magnetic_atom": 0}]}, "measured": ["The measured magnetic order is antiferromagnetic, by neutron diffraction, on a powder (quoted by Tranquada, arXiv:cond-mat/0512115, 2005).", "The measured ordered moment of its Cu atoms is 0.6 μB, at a low temperature, by neutron diffraction, on a single crystal (quoted by Tranquada, arXiv:cond-mat/0512115, 2005).", "A real order can be non-collinear, or repeat over a longer distance than any of the few arrangements that are calculated.", "An ordered moment that is measured by neutrons includes the orbital part, and in an antiferromagnet is lowered by zero-point fluctuations of the spins, while a calculated one is the spin within a sphere."], "ground_state": {"method": "r²SCAN+U", "program": "dft", "energy_above_hull_meV_per_atom": 22}, "notes_on_the_results": {"notes": ["By their coarse meshes of k-points, the list's energies can be several meV off.", "The crystal's relaxation began in space group Cmc2_1 with 42 atoms in the primitive cell, and ended within 0.03 Å of the higher symmetry of space group Cmce.", "The crystal lies 22 meV per atom above another structure of this formula, one from the Materials Project in space group I4/mmm.", "Spins are opposed in all of the Cu–Cu pairs at 3.83 Å and in none at 5.34 Å. The pairs that O bridges at over 140° are Cu–O–Cu at 3.83 Å (172°), all opposed.", "This is the lowest state found from 17 collinear starts. The list's distances and energies, per Cu, are from rougher runs with fewer k-points, on the structure relaxed from parallel spins. With the two compared states relaxed and with the full k-points, this state lies 181 meV per Cu below parallel spins. The list leaves out further states, from −117 up. In the list, the states at −117 and 0 are metals.", "The electrons with a U may settle in several states, and this is the lowest that a search found in this cell."]}}